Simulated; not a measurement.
{"formula": "V5As3", "space_group": "I4/mcm", "property": "magnetic ground state among collinear orders", "method": {"name": "r²SCAN", "program": "dft", "known_error": "On metals of V to Ni other than oxides and halides in our tests, it told rightly whether a magnet has a net moment or is an antiferromagnet in 82 of 96, made strong magnets' net moments 14% too large on average, and gave moments to 13 of 22 that have no magnetic order. Its competing phases and elements may have used any of our builds. Put on one zero, their energies agreed within 0.13 meV per atom in nine of ten, but about one magnetic run in fifty ended in another state."}, "notes": ["The moments are spins alone, and a site's is that within a sphere whose radius is about 0.4 of its atom's shortest bond.", "A label such as V2 counts that element's sites, in the structure's order.", "A real form can lie above another if it is made at high pressure or temperature. DFT can also misrank two forms, as r²SCAN puts rutile above anatase, and hcp Co above bcc.", "Plain r²SCAN's moments in the antiferromagnetic metals that we tested were about right where the measured ones are large, but 1 to 2 μB too high where those are about 2 μB or less. Plain r²SCAN also gives moments, small or large, to many metals that have no magnetic order."], "caution": "Some of these results are doubtful; see the notes after them.", "values": {"magnetic_order": "antiferromagnetic", "kind_of_order_is_decided_in_this_method": true, "net_moment_μB_per_formula_unit": 0.0, "site_moments_μB": {"V2": [1.11, -1.11]}, "list_of_orders": [{"order": "the ground state's order (spins opposed in all of the V2–V2 pairs at 2.58 Å)", "energy_meV_per_magnetic_atom": -10.6}, {"order": "no moments", "energy_meV_per_magnetic_atom": 0}]}, "structure": {"cell": {"a": 9.513, "c": 4.906}, "sites": [["V", "4b", 0, 0.5, 0.25], ["V", "16k", 0.0801, 0.2272, 0], ["As", "4a", 0, 0, 0.25], ["As", "8h", 0.1625, 0.6625, 0]], "relaxed_in": "r²SCAN", "starting_structure": "a calculated one from the Materials Project"}, "ground_state": {"method": "r²SCAN", "program": "dft", "energy_above_hull_meV_per_atom": 99}, "notes_on_the_results": {"notes": ["By their coarse meshes of k-points, the list's energies can be several meV off.", "Another structure of this formula, one from the Materials Project in space group Pnma, lies 74 meV per atom below the crystal.", "Spins are opposed in all of the V2–V2 pairs at 2.59 Å and in all at 2.89 Å.", "This is the lowest state found from nine collinear starts. The list's distances and energies, per magnetic atom, are from rougher runs with fewer k-points, on the structure relaxed from parallel spins. With the two compared states relaxed and with the full k-points, this state lies 16.3 meV per magnetic atom below the state without moments. The atoms that count as magnetic here are 4/5 of the V."]}}